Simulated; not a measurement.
{"formula": "Ni2SnS3", "space_group": "P-3m1", "property": "Mössbauer parameters", "of": {"nucleus": "119Sn"}, "method": {"name": "r²SCAN", "program": "dft", "known_error": "In our tests its isomer shifts missed 27 measured ones by 0.12 mm/s on average, and its splittings were typically a quarter off, and too large for tin(II)."}, "notes": ["The parameters are for atoms at rest. Velocities are for the γ ray of 23.87 keV. The splitting has the sign of eQVzz, for the excited level's tabulated quadrupole moment Q of −132 mb (Stone, IAEA, INDC(NDS)-0833, 2021).", "The hyperfine field rests on the calculated magnetic order, leaves out its orbital and dipolar parts, and isn't given as a value. At Sb in Pd₂MnSb it was 15% too large (Phys. Rev. C 13, OSTI 7362589).", "The isomer shift is against CaSnO₃ or SnO₂, from the density at the nucleus by a straight line that is fitted to the measured shifts of 27 sites. How well it ranks similar crystals hasn't been tested.", "Spin–orbit coupling is left out, which can move the gradients at and beside Sn. In our tests it moved some heavy elements' by next to nothing, and Bi's in Bi₂Se₃ by over half.", "The gradients are those of the magnetic state, whose order, uneven filling of the orbitals or slight distortion can give a site a gradient or an asymmetry that the structure's symmetry forbids.", "The remaining notes are on the crystal's structure and ground state.", "Without a U, r²SCAN can turn an insulating sulfide or selenide with moments into a metal, as r²SCAN did GaV₄S₈ in our tests, though most such metals had no gap in HSE06 either.", "r²SCAN can give a metal moments that are too large, or that the real one lacks, and can choose the wrong order."], "caution": "The crystal's structure or ground state is in some doubt; see the notes after the results.", "values": {"sites": {"Sn": {"isomer_shift_mm_per_s": 3.1, "quadrupole_splitting_mm_per_s": 0.98, "Vzz_1e21_V_per_m2": -11.8, "asymmetry": 0.04, "Vzz_axis": "along c", "contact_hyperfine_field_T": null}}}, "structure": {"cell": {"a": 6.888, "c": 5.086}, "sites": [["Ni", "1a", 0, 0, 0], ["Ni", "3e", 0.5, 0, 0], ["Sn", "2d", "1/3", "2/3", 0.3883], ["S", "6i", 0.1769, 0.8231, 0.779]], "relaxed_in": "r²SCAN", "starting_structure": "a calculated one from the Alexandria database"}, "ground_state": {"method": "r²SCAN", "program": "dft", "energy_above_hull_meV_per_atom": 59, "magnetic_order": "antiferromagnetic"}, "notes_on_the_results": {"notes": ["At Sn the calculation gives a contact hyperfine field of size 8.2 T.", "By Löwdin's projections, Sn's valence shell holds 1.79 s and 1.93 p electrons, of which the p orbital along the axis of Vzz holds 0.73 electrons, and the two across it 0.60 each on average. These counts move charge from anions to cations, so they compare only between sites with like neighbours, and to about 0.03 electron. In our tests an imbalance of under 0.2 electron followed the gradient poorly. In a few test crystals an s electron was worth about +3.6 mm/s of shift, and a p electron −0.4.", "The remaining notes are on the crystal's structure and ground state.", "A non-collinear magnetic order, of which none was calculated, is likely to be lower."]}, "run_times": {"this_property": ["r²SCAN single point with electric field gradients, 2 runs (24 atoms, spin-polarised): 76 s (240 k-points) and 2.3 min (480 k-points) on 16 vCPUs (AMD EPYC).", "r²SCAN single point (24 atoms, 288 k-points, spin-polarised): 1.7 min on 16 vCPUs (AMD EPYC).", "Together these used 84 vCPU-minutes."]}}